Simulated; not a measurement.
{"formula": "LaNiO2", "space_group": "P4/mmm", "property": "relaxed structure and ground state", "method": {"name": "r²SCANh", "program": "dft", "in_general": "The crystal is relaxed with density functional theory in a plane-wave PAW code, using r²SCANh, a hybrid of r²SCAN with a tenth of exact exchange, with spin. DFT starts from a learned potential's guess (PET-MAD or PET-OMat) where that lies near the starting structure, and from the starting structure too where the guess goes far. A few collinear magnetic orders are tried wherever a moment survives, and the relaxation keeps the starting symmetry unless such an order lowers it. All this is at 0 K, for perfectly ordered crystals, without zero-point energy, spin–orbit coupling, a Hubbard U or long-range dispersion forces. Here r²SCAN relaxes each crystal first and searches its magnetic orders. r²SCANh then relaxes it again on a coarser k-mesh, and its energy is corrected to the usual mesh by the change that r²SCAN shows between the two. That leaves an error of about 2 meV per atom in an insulator, and up to 20 in a metal. Where both functionals give a crystal no moments and a gap of over 0.15 eV, and r²SCAN shows that the coarser mesh displaces its structure, that is corrected in the same way.", "caveats": ["Elemental Ni's magnetic order and energy are in doubt, since its d orbitals have several states. In our tests in HSE06, a ferromagnet of lower symmetry lay 0.05 eV per atom below the cubic one that was compared."]}, "notes": ["r²SCANh began from r²SCAN's result, and ran on a coarser k-mesh. Its energy is corrected to the usual mesh by the change that r²SCAN shows between the two, which in a metal leaves it uncertain by 5 to 20 meV per atom.", "Elemental Ni's magnetic order and energy are in doubt, since its d orbitals have several states. In our tests in HSE06, a ferromagnet of lower symmetry lay 0.05 eV per atom below the cubic one that was compared."], "caution": "Some of these results are doubtful; see the notes after them.", "values": {"volume_Å3_per_atom": 13.12, "density_g_per_cm3": 7.27, "formation_energy_eV_per_atom": -2.56, "magnetic_order": "ferrimagnetic", "net_spin_moment_μB_per_formula_unit": 0.04, "largest_atomic_spin_moment_μB": 1.18}, "structure": {"cell": {"a": 3.96, "c": 3.345}, "sites": [["La", "1a", 0, 0, 0], ["Ni", "1d", 0.5, 0.5, 0.5], ["O", "2e", 0, 0.5, 0.5]], "relaxed_in": "r²SCANh", "starting_structure": "a calculated one from the Materials Project", "before_relaxation": {"space_group": "P4/mmm", "cell": {"a": 4.002, "c": 3.339}, "sites": [["La", "1a", 0, 0, 0], ["Ni", "1d", 0.5, 0.5, 0.5], ["O", "2e", 0, 0.5, 0.5]]}}, "notes_on_the_results": {"notes": ["Relaxed LaNiO₂: space group P4/mmm, 4 atoms in the primitive cell, 13.12 Å³ per atom, 7.27 g/cm³", "Neighbours: La has 8 O at 2.59 Å and 8 Ni at 3.26 Å [LaO₈ cube]. Ni has 4 O at 1.98 Å and 8 La at 3.26 Å. O has 2 Ni at 1.98 Å (180° apart) and 4 La at 2.59 Å. The shortest La–La distance is 3.35 Å and Ni–Ni 3.35 Å.", "Formation energy: −2.560 eV per atom, from double hcp La (space group P6_3/mmc), ferromagnetic fcc Ni (space group Fm-3m) and O₂ molecules.", "Magnetism: ferrimagnetic, with a net moment of 0.04 μB per formula unit (μ₀M = 0.009 T). Spins are parallel out to 3.35 Å, and opposed in all of the Ni–Ni pairs at 3.96 Å and in all at 5.18 Å. The pairs that O bridges at over 140° are Ni–O–Ni at 3.96 Å (180°), all opposed. The moments within atomic spheres, whose radii are about 0.4 of each atom's shortest bond and so grow with it, are Ni 1.18 and −1.06 μB. r²SCAN searched the magnetic orders from ten collinear starts, and its best with opposed spins was then relaxed in r²SCANh, as were parallel spins. In r²SCANh it lies 86 meV per Ni below them, give or take 80 on these k-meshes. In r²SCAN itself, the best order with opposed spins lies 76 meV per Ni below parallel spins.", "r²SCAN had relaxed the crystal to 13.14 Å³ per atom.", "Band gap (r²SCANh): not settled. The run ends with no gap, but an unscreened hybrid keeps a slight overlap of bands that its start had, so a gap of a few tenths of an eV isn't ruled out."], "on_the_method": {"caveats": ["Its ground state is ferrimagnetic by opposed spins, unequal in size or number, on sites that are all alike in the starting structure."]}}, "run_times": {"this_calculation": ["r²SCAN single point, 18 runs: from 3 s (4 atoms, 160 k-points, spin-polarised) to 40 s (8 atoms, 882 k-points, spin-polarised) on 4 vCPUs, summing to 5.8 min.", "r²SCAN relaxation (4 atoms, 686 k-points, spin-polarised, 6 steps): 4 s on one H100 GPU.", "r²SCAN relaxation (4 atoms, 4,056 k-points, spin-polarised, 5 steps): 32 s on 4 vCPUs (Intel Xeon 6975P-C).", "r²SCAN relaxation (8 atoms, 350 k-points, spin-polarised, 5 steps): 7 s on 16 vCPUs (AMD EPYC).", "r²SCAN+U single point, 18 runs: from 4 s (4 atoms, 160 k-points, spin-polarised) to 29 s (8 atoms, 882 k-points, spin-polarised) on 4 vCPUs, summing to 3.1 min.", "r²SCAN+U search for the lowest filling of the orbitals, 2 runs (spin-polarised, light settings): 3 s (8 atoms, 45 k-points) and 7 s (4 atoms, 54 k-points) on 4 vCPUs.", "r²SCANh single point, 4 runs (spin-polarised): from 82 s (4 atoms, 432 k-points) to 11 min (8 atoms, 216 k-points) on 16 vCPUs (Intel Xeon), summing to 21 min.", "PBEsol+U single point, 4 runs (spin-polarised): from 5 s to 6 s (both of those: 8 atoms, 45 k-points) on 4 vCPUs (Intel Xeon), summing to 21 s.", "PBEsol+U search for the lowest filling of the orbitals, 2 runs (spin-polarised, light settings): 7 s (4 atoms, 54 k-points) and 8 s (8 atoms, 45 k-points) on 4 vCPUs (Intel Xeon).", "r²SCANh relaxation, 2 runs (spin-polarised, 6 steps): 7.5 min (4 atoms, 432 k-points) and 14 min (8 atoms, 216 k-points) on 16 vCPUs (Intel Xeon).", "Together these used 12 vCPU-hours and 4 s of an H100."]}}